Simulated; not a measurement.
{"step": "CH3I* → CH3* + I*", "face": "NbSi₂(10-12)", "about": "Part of a network of reactions for the thermal atomic layer deposition of NbSi2 on itself. The slab was cut from the crystal at rev-vdW-DF2's lattice (a = 4.810, c = 6.607 Å), and is 7.6 Å thick, with its lowest 52% of atoms held and Si outermost. In rev-vdW-DF2 it had the lowest surface energy, by only 1 to 3%, of 24 endings of 6 low-index faces that aren't polar, each in its smallest cell, at chemical potentials midway between those of the film's equilibria with its two neighbouring solids. In rev-vdW-DF2's tests of this slab with Cl, CO and an adatom, a finer k-mesh than the energies' moved an energy of adsorption by up to 0.006 eV (0.5%), a wider cell (where the site was the same) by 0.01 eV (1.0%), and more held layers by 0.03 eV (2.5%), where the percentages are of those energies' mean size.", "method": "Plane-wave PAW DFT in our DFT code. rev-vdW-DF2 made the structures and vibrations, from starts that learned potentials proposed, and r²SCAN+rVV10, optB88-vdW and RPBE are single points on those structures. optB88-vdW is close kin to rev-vdW-DF2, so their agreement shows little, and RPBE has no dispersion, so it binds large fragments too weakly. A star marks what is adsorbed. Each fragment is alone in its cell on a clean face, where a film that grows is crowded and rough. Energies are electronic, with no zero-point energy unless they say so. The slab is Nb27Si60, with its lowest 45 atoms held, in a cell of 1.53 nm² by 25 Å, with a dipole correction. Its k-mesh is 2×2 shifted for structures and 3×3 shifted for energies, which are extrapolated from a Gaussian smearing of 0.2 eV. Each energy had a search for lower electronic states. rev-vdW-DF2's also tested for a magnet, and the other methods have spin only where it found one. Wavenumbers are with the slab held still, so by the reduced mass the stretch of a bond to one of its atoms is too low, by up to about half where that atom is much the lighter. Reactants and products are each at their lowest found, and apart, from runs that aren't among those timed here. Free molecules and solids were relaxed in rev-vdW-DF2 too, in cells and meshes of their own, and each method has one cutoff for them and the slab. Atoms count as bonded within 1.22 times the sum of their covalent radii plus 0.1 Å, and hollows of different stacking aren't told apart.", "search": "The learned potential PET-MAD began 18 scans and 40 guesses with the bonds half made, and refined the lowest, which it also tried at 24 other places. Another learned potential climbed from 32 copies of the lowest tops. DFT tried 3 of the lowest paths, and a lower one may exist. Moves between sites and conformers are taken to be faster than the step. One calculator jumped between all these structures, which is the likely cause of any warning on its trajectory's energy.", "known_errors": ["Against 15 barriers of small molecules on Ru, Rh, Ir and NiAl, derived from measurements (three are those of functionals that match molecular beams, one of them RPBE), the mean absolute error was 0.41 eV (46% of the mean size) in rev-vdW-DF2, 0.50 (55%) in r²SCAN+rVV10, 0.35 (39%) in optB88-vdW and 0.16 (18%) in RPBE. On average rev-vdW-DF2 put the 7 from the gas 0.56 eV (77%) too low, the 5 splittings on the surface 0.29 eV (31%) too low and the 3 recombinations 0.28 eV (22%) too high. In rev-vdW-DF2, 29 differences between them of over 0.2 eV (0.87 on average) were 58% off, and 86% had the right sign. So rev-vdW-DF2 missed our pass mark (0.2 eV and 25%, with differences under 50% off and 85% right in sign). RPBE met it. Trends between faces are barely tested. No measured case had a halogen, a precursor or a large ligand, or was on Mo or a silicide.", "A random 162 steps were searched again on PET-MAD alone, about three times as hard and from another seed. In rev-vdW-DF2 its top was over 0.1 eV lower (about 14% of a typical barrier) in 24, and that much higher in 11. Only 10 of the lower ones were converged saddles that lead to the products, and those were at most 0.5 eV lower.", "As a test of the program alone, VASP made r²SCAN+rVV10 single points on the same structures for 1099 steps of smaller fragments without spin. Its barriers differed from our DFT code's by a mean 0.004 eV (0.6% of their mean size), and by at most 0.03."], "outcome": "The top is a saddle that was converged on DFT's forces, with a negative curvature along its mode. DFT relaxations from its two sides gave the structures before and after it. Those could stop at 0.05 eV/Å, so either may be a shelf and no true minimum.", "top_above_the_reactants_eV": {"rev-vdW-DF2": 0.63, "r²SCAN+rVV10": 0.76, "optB88-vdW": 0.68, "RPBE": 0.88, "range": "0.25 eV, 34% of their mean size (0.13 eV without RPBE)"}, "top_above_the_free_molecule_eV": {"rev-vdW-DF2": -0.05, "r²SCAN+rVV10": 0.03, "optB88-vdW": -0.01, "RPBE": 0.8, "range": "0.85 eV, 382% of their mean size (0.08 eV without RPBE)", "signs": "differ, but only by RPBE's"}, "reaction_energy_eV": {"rev-vdW-DF2": -1.75, "r²SCAN+rVV10": -1.97, "optB88-vdW": -1.71, "RPBE": -1.54, "range": "0.43 eV, 25% of their mean size (0.26 eV without RPBE)", "signs": "agree"}, "rates": {"about": "By transition-state theory, at kT/h over the highest in free energy of the top and the two sides, with no tunnelling, diffusion or count of equivalent paths. Where two fragments meet, a constant is per site, and is to be multiplied by both coverages. The adsorbate's atoms vibrate harmonically on a rigid slab, with imaginary modes and those under 50 cm⁻¹ raised to that, which understates the entropy of what is loosely bound.", "°C": [200, 300, 400], "forward": {"rev-vdW-DF2_zero_point_change_to_the_top_eV": -0.07, "rev-vdW-DF2_prefactor_over_the_top_at_300_°C_per_s": "2.4e+12", "log10_rate_constant_per_s": {"rev-vdW-DF2": [6.3, 7.4, 8.2], "r²SCAN+rVV10": [4.9, 6.3, 7.2], "optB88-vdW": [5.8, 7.0, 7.9], "RPBE": [3.7, 5.3, 6.4], "range": [2.6, 2.1, 1.8], "range_without_RPBE": [1.4, 1.1, 1.0]}}, "backward": {"rev-vdW-DF2_zero_point_change_to_the_top_eV": -0.05, "rev-vdW-DF2_prefactor_over_the_top_at_300_°C_per_s": "3.1e+13", "log10_rate_constant_per_s": {"rev-vdW-DF2": [-11.5, -7.1, -4.0], "r²SCAN+rVV10": [-15.2, -10.1, -6.6], "optB88-vdW": [-11.5, -7.1, -3.9], "RPBE": [-11.8, -7.3, -4.2], "range": [3.7, 3.0, 2.7], "range_without_RPBE": [3.7, 3.0, 2.7]}}, "from_the_gas": {"about": "Of an ideal gas that is trapped at every collision, and then either leaves or takes this step, on 15 sites a nm².", "collisions_per_site_and_s_at_10_Pa": [6800.0, 6200.0, 5700.0], "log10_chance_per_collision": {"rev-vdW-DF2": [-2.2, -2.2, -2.2], "r²SCAN+rVV10": [-3.2, -3.0, -2.8], "optB88-vdW": [-2.7, -2.6, -2.5], "RPBE": [-11.4, -9.8, -8.6], "range": [9.2, 7.6, 6.4], "range_without_RPBE": [1.0, 0.8, 0.6]}}}, "in_rev-vdW-DF2": {"apart": {"CH3I*": "I to 1 Nb", "CH3*": "C to 1 Nb and 1 Si; H to 1 Nb", "I*": "I to 1 Nb and 1 Si"}, "along_the_path": {"before": {"eV_against_the_top_on_the_structures_mesh": -0.55, "parting_C1–I5_Å": 2.2, "bonded": "I to 1 Nb and 1 Si"}, "top": {"eV_against_the_top_on_the_structures_mesh": 0.0, "parting_C1–I5_Å": 2.72, "bonded": "I to 2 Nb and 1 Si"}, "after": {"eV_against_the_top_on_the_structures_mesh": -1.89, "parting_C1–I5_Å": 3.49, "bonded": "C to 1 Si; I to 2 Nb and 1 Si"}}, "at_the_top": {"bonds_to_the_slab_Å": {"I5–Si(s)": [2.74], "I5–Nb(s)": [2.85, 3.08]}, "own_bonds_Å": {"C1–H2": 1.09, "C1–H3": 1.09, "C1–H4": 1.09}, "bader_charge_e": -0.32, "bader_charges_e": {"C1": -0.23, "H2": 0.02, "H3": 0.02, "H4": 0.03, "I5": -0.15}, "work_function_eV": {"clean": 4.98, "with_it": 4.72}, "d_band_centre_of_the_bonded_atoms_when_clean_eV": 0.6, "largest_move_of_a_slab_atom_Å": 0.15, "wavenumbers_cm-1": "262i 58 77 93 100 117 207 533 546 965 1362 1387 2968 3091 3115", "structure_Å": "C1 0.00 0.00 2.23; H2 -0.10 1.01 1.82; H3 -0.67 -0.17 3.08; H4 1.03 -0.31 2.44; I5 -1.47 -2.00 1.12; Nb(s) -3.04 -1.60 -1.50; Nb(s) -0.01 -2.79 -1.19; Si(s) -2.48 -4.04 -0.40"}}, "notes": ["No barrier was sought between the gas and its adsorbed state."], "run_times": ["a search for a fragment's poses with the learned potential PET-MAD (92 atoms): 133 s on 16 vCPUs (AMD EPYC).", "a search for a step's saddles with the learned potential PET-MAD (92 atoms): 1,455 s on 16 vCPUs (AMD EPYC).", "rev-vdW-DF2 search for a saddle and its ends in our DFT code, with the learned potential PET-MAD choosing the steps, 2 runs (92 atoms): 1,015 to 2,669 s each on 16 vCPUs (AMD EPYC, Intel Xeon).", "rev-vdW-DF2 relaxation of a slab in our DFT code (87 atoms): 33 s on 16 vCPUs (AMD EPYC).", "rev-vdW-DF2 single point on a slab in our DFT code, with a search for lower electronic states, 3 runs (87 to 92 atoms): 16 to 204 s each on 16 vCPUs (AMD EPYC).", "r²SCAN+rVV10 single point on a slab in our DFT code, with a search for lower electronic states, 2 runs (87 to 92 atoms): 89 to 146 s each on 16 vCPUs (AMD EPYC).", "optB88-vdW single point on a slab in our DFT code, with a search for lower electronic states, 2 runs (87 to 92 atoms): 48 to 52 s each on 16 vCPUs (AMD EPYC).", "RPBE single point on a slab in our DFT code, with a search for lower electronic states, 2 runs (87 to 92 atoms): 24 to 43 s each on 16 vCPUs (AMD EPYC).", "searches for saddles and their ends with a learned potential, and not DFT (92 atoms): 47 s on one shared H100.", "rev-vdW-DF2 force constants of an adsorbate by finite differences in our DFT code (92 atoms): 446 s on 16 vCPUs (AMD EPYC)."]}